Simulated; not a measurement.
{"formula": "SrPdCuSbAs", "space_group": "P4/nmm", "property": "electric field gradients and quadrupole couplings", "method": {"name": "r²SCAN", "program": "dft", "known_error": "In our tests on 74 crystals, 83 quadrupole couplings of various elements lay typically 10% from the measured ones, and within 25% four times in five, though small ones can be far off."}, "notes": ["The gradients are for atoms at rest. Vzz is the tensor's principal value of largest size. A coupling is the size of eQVzz/h, for the isotope's tabulated quadrupole moment Q (Stone, IAEA, INDC(NDS)-0833, 2021).", "Spin–orbit coupling is left out, which can move the gradients at and beside Sb. In our tests it moved some heavy elements' by next to nothing, and Bi's in Bi₂Se₃ by over half."], "caution": "Some of these results are doubtful; see the notes after them.", "structure": {"origin_choice": 2, "cell": {"a": 4.515, "c": 10.458}, "sites": [["Sr", "2c", 0.25, 0.25, 0.262], ["Pd", "2c", 0.25, 0.25, 0.6097], ["Cu", "2a", 0.75, 0.25, 0], ["Sb", "2c", 0.25, 0.25, 0.8659], ["As", "2b", 0.75, 0.25, 0.5]], "relaxed_in": "r²SCAN", "starting_structure": "a calculated one from the Open Quantum Materials Database"}, "values": {"sites": {"Sr": {"Vzz_1e21_V_per_m2": 1.33, "asymmetry": 0.0, "isotope": "87Sr", "quadrupole_coupling_size_MHz": 9.84, "highest_NQR_line_MHz": 1.64}, "Pd": {"Vzz_1e21_V_per_m2": null}, "Cu": {"Vzz_1e21_V_per_m2": -0.55, "asymmetry": 0.0, "Vzz_axis": "along c", "isotope": "63Cu", "quadrupole_coupling_size_MHz": 2.92, "highest_NQR_line_MHz": 1.46}, "Sb": {"Vzz_1e21_V_per_m2": null}, "As": {"Vzz_1e21_V_per_m2": -12.1, "asymmetry": 0.0, "isotope": "75As", "quadrupole_coupling_size_MHz": 91.2, "highest_NQR_line_MHz": 45.6}}}, "ground_state": {"method": "r²SCAN", "program": "dft", "energy_above_hull_meV_per_atom": 45, "magnetic_order": "none"}, "notes_on_the_results": {"notes": ["In 10²¹ V/m², Vzz comes out as −2.8 (asymmetry 0.00) at Pd. That isn't given as a value, since it's what is left of large parts that cancel, on which our codes have disagreed.", "In 10²¹ V/m², Vzz comes out as +0.94 (asymmetry 0.00) at Sb. That isn't given as a value, since it changes much with the k-points.", "At Cu, a coarser mesh of k-points changes the gradient by 6%.", "By Löwdin's projections, Cu's d orbitals hold 9.77 electrons, and dxy + dx²−y² − (dxz + dyz)/2 − dz² is +0.01, with z along the axis of Vzz. These counts move charge from anions to cations, so they compare only between sites with like neighbours, and to about 0.03 electron. A positive imbalance makes Vzz more positive, but uneven p orbitals, which aren't counted, often outweigh it.", "At Sr and As, a coarser mesh of k-points may change the gradient by up to a quarter, or by 0.04 × 10²¹ V/m² where it is small."]}, "run_times": {"this_property": ["r²SCAN single point with electric field gradients (10 atoms, 1,960 k-points): 34 s on 16 vCPUs (Intel Xeon).", "r²SCAN single point with electric field gradients (10 atoms, 864 k-points): 70 s on 4 vCPUs (Intel Xeon).", "r²SCAN single point (10 atoms, 432 k-points): 56 s on 4 vCPUs (Intel Xeon).", "Together these used 17 vCPU-minutes."]}}